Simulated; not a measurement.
{"formula": "CaRh3O6", "space_group": "P2_1/m", "property": "band gap", "method": {"name": "HSE06, without phonons or spin–orbit coupling", "program": "dft", "known_error": "We have no test on such magnets, and in our tests on 44 magnetic insulators of 3d metals HSE06 missed the measured gap by 0.7 eV on average."}, "notes": ["In our tests on eight semiconductors of Ru or Ir, HSE06's gaps were 0.3 eV wider than measured on average, and r²SCAN's were the nearer in six.", "An atomic sphere holds only a third to three quarters of a 4d or 5d ion's spin.", "Coordinates of k are in the reciprocal axes of the conventional cell.", "The remaining notes are on the crystal's structure and ground state.", "r²SCAN can choose the wrong magnetic order, or give one to a crystal that really has none."], "caution": "Some of these results are doubtful; see the notes after them.", "values": {"band_gap_eV": 1.31, "gap_type": "indirect", "valence_top_at": "zone-boundary point k = (0, 0, 0.5)", "conduction_bottom_at": "zone-boundary point k = (0, 0.5, 0.5)", "least_direct_gap_eV": 1.4, "least_direct_gap_at": "Γ", "sizes_of_the_largest_moments_within_atomic_spheres_μB": {"O": 0.34, "Rh": 0.28}}, "structure": {"cell": {"a": 8.793, "b": 3.093, "c": 8.95, "beta": 114.5}, "sites": [["Ca", "2e", 0.1257, 0.25, 0.389], ["Rh", "2e", 0.2498, 0.25, 0.7629], ["Rh", "2e", 0.4527, 0.25, 0.339], ["Rh", "2e", 0.8545, 0.25, 0.0015], ["O", "2e", 0.0475, 0.25, 0.8224], ["O", "2e", 0.2316, 0.25, 0.1507], ["O", "2e", 0.4494, 0.25, 0.7245], ["O", "2e", 0.6438, 0.25, 0.5732], ["O", "2e", 0.6764, 0.25, 0.0789], ["O", "2e", 0.8535, 0.25, 0.3982]], "relaxed_in": "r²SCAN", "starting_structure": "a calculated one from the Alexandria database"}, "ground_state": {"method": "r²SCAN", "program": "dft", "energy_above_hull_meV_per_atom": 84, "band_gap_eV": 0.31, "magnetic_order": "antiferromagnetic"}, "notes_on_the_results": {"notes": ["HSE06 can hold up moments and open a false gap in a compound of a 4d or 5d metal that is really a metal, as many ruthenates and molybdates are.", "The remaining notes are on the crystal's structure and ground state.", "The crystal lies 84 meV per atom above another structure of this formula, one built by analogy with a form of CaMn₃O₆, in space group P2_1/c."]}, "run_times": {"this_property": ["HSE06 single point with band energies (20 atoms, 48 k-points, bands at 6 k-points, spin-polarised): 2.0 min on 16 vCPUs (Intel Xeon)."]}}